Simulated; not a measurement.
{"formula": "KNiF3", "space_group": "Pm-3m", "property": "the elastic constants, and the bulk, shear and Young's moduli, in a hybrid", "method": {"name": "small strains in a hybrid, starting from the crystal as relaxed in r²SCANh", "program": "dft", "run_in": "r²SCANh", "as_run": ["The DFT code strained the relaxed crystal in r²SCANh. Its stresses aren't corrected for its coarse k-mesh, since we make no such correction for a magnetic insulator."], "in_general": "The crystal is strained slightly along each independent direction, in the hybrid that relaxed it and its own magnetic order. Each cell's atoms are relaxed on a coarse k-mesh, and r²SCAN's change of stress on a fine one corrects for that, except in a magnetic or correlated insulator, or where a strain nearly closes r²SCAN's gap. The moduli are Hill's means at 0 K. The DFT code relaxes the crystal and each strained cell's atoms, and gives the stresses. Our own scripts combine them and fit the constants."}, "notes": ["The DFT code strained the relaxed crystal in r²SCANh. Its stresses aren't corrected for its coarse k-mesh, since we make no such correction for a magnetic insulator."], "structure": {"cell": {"a": 3.991}, "sites": [["K", "1a", 0, 0, 0], ["Ni", "1b", 0.5, 0.5, 0.5], ["F", "3c", 0, 0.5, 0.5]], "relaxed_in": "r²SCANh", "starting_structure": "a measured one from the Crystallography Open Database"}, "values": {"bulk_modulus_in_GPa": 91, "shear_modulus_in_GPa": 48, "Young's_modulus_in_GPa": 122}, "notes_on_the_results": {"notes": ["Elastic constants in GPa (atoms relaxed under strains of about 1%): C₁₁ = 175, C₁₂ = 49.3, C₄₄ = 40.1.", "A polycrystal, by Hill's mean: bulk modulus 91.1 GPa, shear modulus 47.9 GPa, Young's modulus 122 GPa, Poisson's ratio 0.28."]}, "run_times": {"this_calculation": ["r²SCANh relaxation in a fixed cell for the elastic constants, 3 runs (10 atoms, 3×3×3 k-mesh, spin-polarised, 1 step): 5 to 8 s each on 16 vCPUs (AMD EPYC), summing to 20 s."]}}